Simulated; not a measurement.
{"formula": "BeSe", "space_group": "F-43m", "property": "Bader charges", "method": {"name": "r²SCAN, with Bader's analysis of the density", "program": "our DFT code", "known_error": "In our tests on over 100 crystals, our DFT code's and VASP's mean charges of an element differed by 0.01 e in the median, and by about 0.3 e at most, in perchlorates, where our DFT code's match a calculation with all the electrons."}, "notes": ["A Bader charge is not an oxidation state: in a salt it's usually smaller, and in an alloy it also counts how the atoms share the space.", "Our own script averages the atoms' charges, and gives any maximum of the density on a bond between two like atoms of a non-metal or metalloid to those atoms.", "The remaining notes are on the crystal's structure and ground state.", "The gap in r²SCAN is typically 20 to 30% too narrow, by our tests."], "structure": {"cell": {"a": 5.163}, "sites": [["Be", "4a", 0, 0, 0], ["Se", "4c", 0.25, 0.25, 0.25]], "relaxed_in": "r²SCAN", "starting_structure": "a calculated one from the Materials Project"}, "values": {"mean_charges_e": {"Be": 1.64, "Se": -1.64}, "mean_basin_volumes_Å3": {"Be": 2.3, "Se": 32.1}}, "ground_state": {"method": "r²SCAN", "program": "our DFT code", "energy_above_hull_meV_per_atom": 0, "magnetic_order": "none"}, "run_times": {"this_property": ["Our DFT code, r²SCAN single point with Bader charges (2 atoms, 10×10×10 k-mesh): 2 s on 4 vCPUs (AMD EPYC)."]}}